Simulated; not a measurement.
{"formula": "Cu2InAlSe4", "space_group": "I-42m", "property": "point defect", "of": {"defect": "Al on In's site"}, "method": {"name": "r²SCAN supercell at one k-point, searched from several starting structures in PBEsol, corrected for its size, and set against HSE06's band edges", "program": "VASP 6.6.1, with our DFT code for the band edges and the permittivity, and pydefect 0.10.1 for the correction"}, "notes": ["Charges from +2 to −2 were calculated, in a supercell of 48 atoms whose images lie 10.6 Å apart. There, at one mean-value k-point, away from Γ, VASP relaxed 15 defect structures with PBEsol, and then, with r²SCAN, the best at each charge that the defect held. A relaxation stops, often at its first step in the second functional, once it is predicted to gain under 4 meV more in the first or 8 meV in the second, and that gain is counted. One that runs out of steps may have up to 50 meV left. The size correction (after Kumagai and Oba) uses a static permittivity of 9.9 to 10.8 by axis, from our DFT code's perturbation theory with r²SCAN. That functional gives this crystal a direct gap of only 0.43 eV, so the permittivity is a rough one, from a coarse k-mesh that avoids the points of high symmetry.", "An electron that might trap itself beside it wasn't sought. Only the nearest neighbours are listed, so longer bonds may be left out.", "The remaining notes are on the crystal's structure and ground state.", "r²SCAN puts Cu's and Ag's filled d levels too high, so such a compound's gap is typically 0.6 to 1.1 eV too narrow, and can close."], "caution": "Some of these results are doubtful; see the notes after them.", "structure": {"cell": {"a": 5.694, "c": 11.354}, "sites": [["Cu", "4d", 0, 0.5, 0.25], ["In", "2a", 0, 0, 0], ["Al", "2b", 0, 0, 0.5], ["Se", "8i", 0.2341, 0.2341, 0.3673]], "relaxed_in": "r²SCAN", "starting_structure": "a calculated one from the Alexandria database"}, "values": {"host_band_gap_eV": 1.18, "stable_charges": [0], "transition_levels": [], "formation_energy_with_fermi_level_at_valence_band_top_eV": {"0": 0.12}, "formation_energy_with_fermi_level_in_mid_gap_eV": 0.12, "growth_for_these_energies": {"favours_the_defect": "most", "chemical_potentials_from_elements_at_0_K_eV": {"Al": -1.27, "In": -0.49}, "in_equilibrium_with": ["the phases into which the crystal would decompose, in its place", "solid CuAlSe₂ from the Materials Project", "solid CuInSe₂ from the Materials Project"]}}, "ground_state": {"method": "r²SCAN", "program": "our DFT code", "energy_above_hull_meV_per_atom": 5, "magnetic_order": "none"}, "notes_on_the_results": {"notes": ["Aligned by the mean electrostatic potential, HSE06's valence-band top lies 0.65 eV below r²SCAN's, and its conduction-band bottom 0.10 eV above r²SCAN's, whose gap is 0.44 eV with the supercell's settings. Unless it is said below, a deep level stays put while those edges move, so its depth changes by that edge's shift.", "The defect is neutral at every Fermi level, with no level in the gap.", "At a charge of 0, it has 4 Se at 2.43 Å, where In had 4 Se at 2.62 Å.", "These energies put the crystal 5 meV per atom above its competing phases of other formulas, which is within the functional's error, so it is taken as level with them, which narrows the chemical potentials' range or fixes them.", "Another form of this crystal is 1 meV per atom lower, so this one may be unstable to a distortion that this supercell can't hold."], "on_the_method": {"known_error": "This sort of defect wasn't checked systematically, but donors' levels deeper than 0.1 eV were 0.4 eV from measured ones on average, and anion vacancies' 0.6 eV; formation energies were 0.5 eV off for Schottky and Frenkel pairs, nearly all in halides, and a like calculation of neutral oxygen vacancies was 0.8 eV off."}}, "run_times": {"this_property": ["Our DFT code, r²SCAN single point (8 atoms, 75 k-points): 9 s on 4 vCPUs (Intel Xeon).", "Our DFT code, HSE06 single point with band energies (8 atoms, 75 k-points, bands at 1 k-point): 45 s on 16 vCPUs (Intel Xeon).", "Our DFT code, r²SCAN single point with band energies (8 atoms, 5×5×5 k-mesh, bands at 4 k-points): 9 s on 4 vCPUs (Intel Xeon).", "Our DFT code, r²SCAN DFPT permittivity and Born charges with their ground state (8 atoms, 75 k-points): 17 min on 4 vCPUs (Intel Xeon).", "Our DFT code, r²SCAN DFPT Γ-point phonons with their ground state (8 atoms, 75 k-points): 16 min on 16 vCPUs (Intel Xeon).", "pydefect, finite-size charge corrections, 12 runs: 2 to 3 s each on 4 vCPUs (Intel Xeon), summing to 28 s.", "Its runs, timed or not, include those on the perfect crystal, and any on an element, but not those behind its hull of competing phases."]}}